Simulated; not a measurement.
{"material": "amorphous Ge₄₈Se₃₈Te₁₄", "family": "selector and phase-change alloys", "design": {"base": "Ge", "second": "Te", "second_percent": 14, "third": "Se", "third_percent": 38, "fourth": null, "fourth_percent": 0}, "nominal_atomic_percent": {"Ge": 48.0, "Se": 38.0, "Te": 14.0}, "method": "A learned potential (a NEP) cooled 6 melts of about 100 atoms (starting temperature 1200 K) at 0.7 K/ps, under 0.3 GPa, and another, PET-MAD, annealed them. r²SCAN+rVV10 then relaxed each glass's atoms and volume at 0 K. The melts were cooled under a load, which was chosen to bring six trial glasses near their measured densities. So fast a quench leaves more disorder than a real glass has, and the composition may really crystallise or unmix. The cells were relaxed in r²SCAN+rVV10 at one k-point, without spin, first by VASP and then more tightly by our DFT code, which moved a cell's atoms by up to 0.66 Å. The density, the neighbours, the spectrum and HSE06's levels are our DFT code's, of the cells as it left them. The moduli, the formation energy and any dielectric constant are VASP's, of the cells as VASP had left them. A cell counts as relaxed if no force is over 0.15 eV/Å. A learned potential proposes how the ions follow a strain or a field, and directions in which it slides are pinned. That can leave one cell's modulus a fifth too high. The moduli are Voigt's averages, an upper bound. Neighbours are counted within 0.4 Å of the sum of their covalent radii but not across four-membered rings, and their means are over the atoms. The mean bond length averages each kind of bond's median. The formation energy is from the elements' crystals and molecules, whose runs had their own cutoff and k-meshes, with no correction. The electrons' responses are plain r²SCAN's. The spectrum is our DFT code's, of independent electrons on a 2×2×2 mesh, with the empty bands raised by HSE06's shift. Tauc's line is fitted where α is 100,000 to 400,000 per cm. The index is at 1550 nm, from that spectrum alone. The index leaves out the defects' absorption, below the Tauc gap or under 0.25 eV in r²SCAN. From that cut up to the foot of the range of Tauc's fit, or to 0.2 eV above the cut if that is higher, ε₂ is capped by a curve of Tauc's form, (1 − cut/E)², which is scaled to meet the spectrum there, so that ε₂ falls to zero with no step. That shape is a choice. The index's standard error holds the cut and the cap still. A nearly gapless cell's index can be a fifth from the others'. The gap between a cell's HSE06 levels is left out where its gap at Γ in r²SCAN+rVV10 is under 0.25 eV, as such a cell may have a lower state with spin. In plain r²SCAN the mean gap of the cells whose HSE06 gaps are given is 0.59 eV at Γ, but 0.48 eV on the spectrum's mesh, so a gap at Γ can overstate a cell's band gap.", "check_against_measurements": {"summary": "Against measurements on chalcogenide films and glasses, this method's mean error, and its root-mean-square error in a change, were: density 3% low and 4% (32 cases, and 1 with no value); Young's modulus 14% low and 20% (32 cases); index 7% high and 11% (18 cases); dielectric constant κ 4% high and 24% (8 cases, and 2 with no value); Tauc gap 22% low and 29% (27 cases). Over amorphous materials of all sorts, they were 1% high and 2% for 50 bond lengths, and 1% high and 13% for 53 coordination numbers. Between like materials the Tauc gap did no better than predicting no change. There were too few cases to judge dielectric constant κ. No formation energy or thermal conductivity was compared. The check didn't have the cap on the spectrum, or our DFT code's relaxation, spectra and levels, so the errors with those are untested.", "properties": {"density": {"bar": "met", "least_change_taken_as_resolved": "10%"}, "Young's modulus": {"bar": "missed, with an error in a change of 20%, against a bar of 13% and 44% for predicting no change", "least_change_taken_as_resolved": "22%"}, "refractive index": {"bar": "missed, with an error in a change of 11%, against a bar of 3.5% and 22% for predicting no change", "least_change_taken_as_resolved": "13%"}, "mean bond length": {"bar": "missed, with an error in a change of 2.7% among films, against a bar of 2% and 22% for predicting no change", "least_change_taken_as_resolved": "4%"}, "mean coordination number": {"bar": "missed, with an error in a change of 13% (15% among films), against a bar of 10% and 69% for predicting no change", "least_change_taken_as_resolved": "17%"}}, "failed": {"Tauc gap, between like materials": "an error in a change of 29%, against a bar of 9% and 24% for predicting no change"}}, "density_g_per_cm3": {"mean": 4.978, "standard_error": 0.02, "cells": 6}, "youngs_modulus_gpa": null, "refractive_index": {"mean": 3.671, "standard_error": 0.06, "cells": 6}, "static_dielectric_constant": {"mean": 23.841, "standard_error": 2.56, "cells": 2}, "tauc_gap_ev": {"mean": 0.808, "standard_error": 0.064, "cells": 6}, "mean_coordination": {"mean": 2.937, "standard_error": 0.012, "cells": 6}, "mean_bond_length_angstrom": {"mean": 2.549, "standard_error": 0.007, "cells": 6}, "formation_energy_ev_per_atom": {"mean": -0.077, "standard_error": 0.002, "cells": 6}, "reuss_lower_bound_on_youngs_modulus_gpa": null, "neighbours": {"Ge": {"Ge": {"number": 0.84, "median_distance_angstrom": 2.551}, "Se": {"number": 1.903, "median_distance_angstrom": 2.478}, "Te": {"number": 0.729, "median_distance_angstrom": 2.728}}, "Se": {"Ge": {"number": 2.404, "median_distance_angstrom": 2.478}}, "Te": {"Ge": {"number": 2.5, "median_distance_angstrom": 2.728}, "Te": {"number": 0.024, "median_distance_angstrom": 2.852}}}, "spectrum": {"note": "Near and below the gap it includes the defect states that so fast a quench leaves. There one cell's transition can dominate, and so coarse a mesh can exaggerate it.", "photon_energy_ev": [0.3, 0.8, 1.3, 1.8, 2.3, 2.8, 3.3, 3.8], "epsilon_2": [0.0, 1.95, 4.054, 7.134, 9.507, 10.981, 12.512, 13.2]}, "each_cells_hse06_gap_between_levels_at_gamma_ev": [1.003, 0.985, 0.934, null, 0.802, 0.587], "hse06_shift_of_the_spectrum_ev": 0.323, "each_cells_refractive_index": [3.655, 3.798, 3.528, 3.524, 3.623, 3.886], "notes_on_the_results": {"why_null": "Values of youngs_modulus_gpa and reuss_lower_bound_on_youngs_modulus_gpa that aren't known to be sound are left out.", "remarks": ["Cell 1 gave no response to a field. The electrons didn't reach self-consistency.", "Cell 4 gave no response to a field. As VASP had left it, its gap in r²SCAN is under 0.25 eV, which is too narrow for a finite field.", "HSE06's highest filled and lowest empty levels at Γ may be a defect's.", "HSE06's shift is how much further apart it puts the six levels on each side of the gap, on average, than r²SCAN does.", "Tauc's line is fitted to the cells' mean r²SCAN spectrum of independent electrons, raised by HSE06's shift, where α is 100,000 to 400,000 cm⁻¹.", "The cells that have a spectrum have a mean density of 4.978 g/cm³.", "The index depends on the place and the shape of its cut. With a linear ramp from 0.2 eV below the cut to 0.2 eV above it, in place of the cap, it would be 3.766."]}, "run_times": ["melt and quench on a learned NEP in LAMMPS, and an anneal on PET-MAD-S 1.6, 6 runs (100 atoms): 741 to 1,257 s each on 4 vCPUs (AMD EPYC, Intel Xeon).", "r²SCAN+rVV10 relaxation in our DFT code, 6 runs (100 atoms): 67 to 242 s each on 8 vCPUs (AMD EPYC, Intel Xeon).", "r²SCAN optical spectrum and HSE06 levels in our DFT code, 6 runs (100 atoms): 114 to 238 s each on 16 vCPUs (AMD EPYC, Intel Xeon)."]}